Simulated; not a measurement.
{"series": "Core levels after a step on bare Al(111): a precursor of Mo dissociates at its bond to Cl", "what_changes": "the rest of the precursor", "about": "These values are gathered from the members' own records, and the series may have further members that aren't given here. A pair of members is compared in the methods that have both. The methods disagree on it if two put it in opposite orders, each by more than any stated margin, and it's otherwise too close to tell if one is within that margin. Signs are counted likewise. A percentage is null where the mean size is within the margin. Agreement between methods doesn't show that they're right.", "quantities": [{"quantity": "Mo 3d5/2 binding energy from the Fermi level, in eV", "methods_and_checks": ["Plane-wave PAW DFT in VASP 6.6.1, as the difference of total energies with and without a core hole, corrected on a surface for the hole's periodic images. Each functional takes the same structure, which r²SCAN+rVV10 in our DFT code relaxed, mostly from a learned potential's proposal. Each element's binding energies are tied to one measured line, so the functionals' agreement on their size shows little, and it's their changes between members that test them. The runs have a frozen core, and on our test molecules r²SCAN's 2p shifts of Al, Si, P and S were on average 6 to 7% larger than all-electron PySCF's, by up to 0.6 eV, and some metals' were off by as large a share or more. A small shift whose initial- and final-state parts nearly cancel can be off by a larger one. A member with unlike atoms of an element gives the sort that its note names. Unless the quantity names an element, that atom can be of another element from one member to the next, as the one that binds comes first. Outside metals each face has its own zero, its vacuum level, so a change of binding energy between faces includes that of their potentials, and spectra wouldn't show it as it stands. Members can differ in their site and coverage, and their own records have the known errors."], "members": [{"member": "MoCl₅", "note": "3d5/2 of Mo in Cl4Mo, bonded to 4 Cl, and to 4 Al of the surface; its own record has a doubt; its sort is unchecked against measurements", "r²SCAN": 227.87, "RPBE": 227.78, "PBEsol": 227.73}, {"member": "MoOCl₄", "note": "3d5/2 of Mo in Cl3MoO, bonded to O and 3 Cl, and to 2 Al of the surface; its sort is unchecked against measurements", "r²SCAN": 228.68, "RPBE": 228.57, "PBEsol": 228.54}, {"member": "MoO₂Cl₂", "note": "3d5/2 of Mo in ClMoO2, bonded to 2 O and Cl, and to Al of the surface; its own record has a doubt; its sort is unchecked against measurements", "r²SCAN": 228.84, "RPBE": 228.75, "PBEsol": 228.73}], "agreement": {"margin": 0.1, "all methods": {"on_each_member's_sign": {"agree": 3, "disagree": 0}, "on_each_pair's_order": {"agree": 3, "disagree": 0}}, "RPBE against r²SCAN": {"on_each_member's_sign": {"agree": 3, "disagree": 0}, "on_each_pair's_order": {"agree": 3, "disagree": 0}, "mean_difference": -0.0967, "mean_absolute_difference_as_percent_of_the_mean_size": 0.0, "mean_absolute_difference_in_changes_between_members_as_percent_of_their_mean_size": 2.1}, "PBEsol against r²SCAN": {"on_each_member's_sign": {"agree": 3, "disagree": 0}, "on_each_pair's_order": {"agree": 3, "disagree": 0}, "mean_difference": -0.13, "mean_absolute_difference_as_percent_of_the_mean_size": 0.1, "mean_absolute_difference_in_changes_between_members_as_percent_of_their_mean_size": 3.1}}}, {"quantity": "Cl 2p3/2 binding energy from the Fermi level, in eV", "methods_and_checks": ["Plane-wave PAW DFT in VASP 6.6.1, as the difference of total energies with and without a core hole, corrected on a surface for the hole's periodic images. Each functional takes the same structure, which r²SCAN+rVV10 in our DFT code relaxed, mostly from a learned potential's proposal. Each element's binding energies are tied to one measured line, so the functionals' agreement on their size shows little, and it's their changes between members that test them. The runs have a frozen core, and on our test molecules r²SCAN's 2p shifts of Al, Si, P and S were on average 6 to 7% larger than all-electron PySCF's, by up to 0.6 eV, and some metals' were off by as large a share or more. A small shift whose initial- and final-state parts nearly cancel can be off by a larger one. A member with unlike atoms of an element gives the sort that its note names. Unless the quantity names an element, that atom can be of another element from one member to the next, as the one that binds comes first. Outside metals each face has its own zero, its vacuum level, so a change of binding energy between faces includes that of their potentials, and spectra wouldn't show it as it stands. Members can differ in their site and coverage, and their own records have the known errors."], "members": [{"member": "MoCl₅", "note": "2p3/2 of Cl, bonded to Al of the surface; its sort is unchecked against measurements", "r²SCAN": 197.98, "RPBE": 198.03, "PBEsol": 198.09}, {"member": "MoOCl₄", "note": "2p3/2 of Cl, bonded to Al of the surface; its sort is unchecked against measurements", "r²SCAN": 198.03, "RPBE": 198.07, "PBEsol": 198.13}, {"member": "MoO₂Cl₂", "note": "2p3/2 of Cl, bonded to Al of the surface; its own record has a doubt; its sort is unchecked against measurements", "r²SCAN": 198.17, "RPBE": 198.21, "PBEsol": 198.27}], "agreement": {"margin": 0.1, "all methods": {"on_each_member's_sign": {"agree": 3, "disagree": 0}, "on_each_pair's_order": {"agree": 2, "disagree": 0, "too_close_to_tell": 1}}, "RPBE against r²SCAN": {"on_each_member's_sign": {"agree": 3, "disagree": 0}, "on_each_pair's_order": {"agree": 2, "disagree": 0, "too_close_to_tell": 1}, "mean_difference": 0.0433, "mean_absolute_difference_as_percent_of_the_mean_size": 0.0, "mean_absolute_difference_in_changes_between_members_as_percent_of_their_mean_size": 5.3}, "PBEsol against r²SCAN": {"on_each_member's_sign": {"agree": 3, "disagree": 0}, "on_each_pair's_order": {"agree": 2, "disagree": 0, "too_close_to_tell": 1}, "mean_difference": 0.103, "mean_absolute_difference_as_percent_of_the_mean_size": 0.1, "mean_absolute_difference_in_changes_between_members_as_percent_of_their_mean_size": 5.3}}}, {"quantity": "shift from the substrate's own line, of a surface atom that the species has changed, in eV", "methods_and_checks": ["Plane-wave PAW DFT in VASP 6.6.1, as the difference of total energies with and without a core hole, corrected on a surface for the hole's periodic images. Each functional takes the same structure, which r²SCAN+rVV10 in our DFT code relaxed, mostly from a learned potential's proposal. Each element's binding energies are tied to one measured line, so the functionals' agreement on their size shows little, and it's their changes between members that test them. The runs have a frozen core, and on our test molecules r²SCAN's 2p shifts of Al, Si, P and S were on average 6 to 7% larger than all-electron PySCF's, by up to 0.6 eV, and some metals' were off by as large a share or more. A small shift whose initial- and final-state parts nearly cancel can be off by a larger one. A member with unlike atoms of an element gives the sort that its note names. Unless the quantity names an element, that atom can be of another element from one member to the next, as the one that binds comes first. Outside metals each face has its own zero, its vacuum level, so a change of binding energy between faces includes that of their potentials, and spectra wouldn't show it as it stands. Members can differ in their site and coverage, and their own records have the known errors."], "members": [{"member": "MoCl₅", "note": "2p3/2 of surface Al bonded to 6 Al, and to Cl of the species; its sort is unchecked against measurements", "r²SCAN": 0.35, "RPBE": 0.37, "PBEsol": 0.36}, {"member": "MoOCl₄", "note": "2p3/2 of surface Al bonded to 9 Al, and to O of the species; its sort is unchecked against measurements", "r²SCAN": 0.24, "RPBE": 0.27, "PBEsol": 0.25}, {"member": "MoO₂Cl₂", "note": "2p3/2 of surface Al bonded to 8 Al, and to O of the species; its own record has a doubt; its sort is unchecked against measurements", "r²SCAN": 0.24, "RPBE": 0.26, "PBEsol": 0.24}], "agreement": {"margin": 0.1, "all methods": {"on_each_member's_sign": {"agree": 3, "disagree": 0}, "on_each_pair's_order": {"agree": 1, "disagree": 0, "too_close_to_tell": 2}}, "RPBE against r²SCAN": {"on_each_member's_sign": {"agree": 3, "disagree": 0}, "on_each_pair's_order": {"agree": 1, "disagree": 0, "too_close_to_tell": 2}, "mean_difference": 0.0233, "mean_absolute_difference_as_percent_of_the_mean_size": 8.4, "mean_absolute_difference_in_changes_between_members_as_percent_of_their_mean_size": null}, "PBEsol against r²SCAN": {"on_each_member's_sign": {"agree": 3, "disagree": 0}, "on_each_pair's_order": {"agree": 2, "disagree": 0, "too_close_to_tell": 1}, "mean_difference": 0.00667, "mean_absolute_difference_as_percent_of_the_mean_size": 2.4, "mean_absolute_difference_in_changes_between_members_as_percent_of_their_mean_size": null}}}, {"quantity": "O 1s binding energy from the Fermi level, in eV", "methods_and_checks": ["Plane-wave PAW DFT in VASP 6.6.1, as the difference of total energies with and without a core hole, corrected on a surface for the hole's periodic images. Each functional takes the same structure, which r²SCAN+rVV10 in our DFT code relaxed, mostly from a learned potential's proposal. Each element's binding energies are tied to one measured line, so the functionals' agreement on their size shows little, and it's their changes between members that test them. The runs have a frozen core, and on our test molecules r²SCAN's 2p shifts of Al, Si, P and S were on average 6 to 7% larger than all-electron PySCF's, by up to 0.6 eV, and some metals' were off by as large a share or more. A small shift whose initial- and final-state parts nearly cancel can be off by a larger one. A member with unlike atoms of an element gives the sort that its note names. Unless the quantity names an element, that atom can be of another element from one member to the next, as the one that binds comes first. Outside metals each face has its own zero, its vacuum level, so a change of binding energy between faces includes that of their potentials, and spectra wouldn't show it as it stands. Members can differ in their site and coverage, and their own records have the known errors."], "members": [{"member": "MoOCl₄", "note": "1s of O in Cl3MoO, bonded to Mo, and to Al of the surface; its sort is unchecked against measurements", "r²SCAN": 530.1, "RPBE": 530.1, "PBEsol": 530.29}, {"member": "MoO₂Cl₂", "note": "1s of O in ClMoO2, bonded to Mo, and to Al of the surface; its own record has a doubt; its sort is unchecked against measurements", "r²SCAN": 529.73, "RPBE": 529.78, "PBEsol": 529.98}], "agreement": {"margin": 0.1, "all methods": {"on_each_member's_sign": {"agree": 2, "disagree": 0}, "on_each_pair's_order": {"agree": 1, "disagree": 0}}, "RPBE against r²SCAN": {"on_each_member's_sign": {"agree": 2, "disagree": 0}, "on_each_pair's_order": {"agree": 1, "disagree": 0}, "mean_difference": 0.025, "mean_absolute_difference_as_percent_of_the_mean_size": 0.0, "mean_absolute_difference_in_changes_between_members_as_percent_of_their_mean_size": 13.5}, "PBEsol against r²SCAN": {"on_each_member's_sign": {"agree": 2, "disagree": 0}, "on_each_pair's_order": {"agree": 1, "disagree": 0}, "mean_difference": 0.22, "mean_absolute_difference_as_percent_of_the_mean_size": 0.0, "mean_absolute_difference_in_changes_between_members_as_percent_of_their_mean_size": 16.2}}}]}